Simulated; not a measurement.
{"formula": "Na4CoAuO5", "space_group": "Cmcm", "property": "electric field gradients and quadrupole couplings", "method": {"name": "r²SCAN+U (U = 2.3 eV on Co)", "program": "dft", "known_error": "These runs use the DFT code's usual PAW data, as the ground state did."}, "notes": ["The gradients are for atoms at rest. Vzz is the tensor's principal value of largest size. A coupling is the size of eQVzz/h, for the isotope's tabulated quadrupole moment Q (Stone, IAEA, INDC(NDS)-0833, 2021). A site's number counts its element's sites in the structure's order.", "Spin–orbit coupling is left out, which can move the gradients at and beside Au. In our tests it moved some heavy elements' by next to nothing, and Bi's in Bi₂Se₃ by over half.", "The gradients are those of the magnetic state, whose order, uneven filling of the orbitals or slight distortion can give a site a gradient or an asymmetry that the structure's symmetry forbids. Where it makes a site's atoms differ, the largest is given. An NQR line leaves out the hyperfine field of that order, which would split it.", "The remaining notes are on the crystal's structure and ground state.", "In our tests on oxides, the gap in r²SCAN with a U missed measured ones by 0.5 eV on average, and was about as often too wide as too narrow.", "r²SCAN+U can choose the wrong magnetic order, or give one to a crystal that really has none."], "caution": "The crystal's structure or ground state is in some doubt; see the notes after the results.", "structure": {"cell": {"a": 9.44, "b": 5.772, "c": 10.445}, "sites": [["Na", "8e", 0.3298, 0, 0], ["Na", "8g", 0.1857, 0.1741, 0.25], ["Co", "4c", 0, 0.7287, 0.25], ["Au", "4a", 0, 0, 0], ["O", "4c", 0, 0.4256, 0.25], ["O", "16h", 0.1399, 0.1529, 0.6169]], "relaxed_in": "r²SCAN+U (U = 2.3 eV on Co)", "starting_structure": "a measured one from the Crystallography Open Database"}, "values": {"sites": {"Na1": {"Vzz_1e21_V_per_m2": -1.56, "asymmetry": 0.04, "isotope": "23Na", "quadrupole_coupling_size_MHz": 3.92, "highest_NQR_line_MHz": 1.96}, "Na2": {"Vzz_1e21_V_per_m2": -0.82, "asymmetry": 0.53, "isotope": "23Na", "quadrupole_coupling_size_MHz": 2.06, "highest_NQR_line_MHz": 1.08}, "Co": {"Vzz_1e21_V_per_m2": 14.6, "asymmetry": 0.06, "isotope": "59Co", "quadrupole_coupling_size_MHz": 149, "highest_NQR_line_MHz": 31.8}, "Au": {"Vzz_1e21_V_per_m2": 20.5, "asymmetry": 0.51, "Vzz_axis": "at 89° to its shortest bond (to O)", "isotope": "197Au", "quadrupole_coupling_size_MHz": 272, "highest_NQR_line_MHz": 142}, "O1": {"Vzz_1e21_V_per_m2": -1.44, "asymmetry": 0.78, "isotope": "17O", "quadrupole_coupling_size_MHz": 0.889, "highest_NQR_line_MHz": 0.244}, "O2": {"Vzz_1e21_V_per_m2": 11.6, "asymmetry": 0.36, "isotope": "17O", "quadrupole_coupling_size_MHz": 7.16, "highest_NQR_line_MHz": 2.1}}}, "ground_state": {"method": "r²SCAN+U", "program": "dft", "energy_above_hull_meV_per_atom": 12, "magnetic_order": "antiferromagnetic"}, "notes_on_the_results": {"notes": ["By Löwdin's projections in the DFT code, Au's d orbitals hold 9.02 electrons, and dxy + dx²−y² − (dxz + dyz)/2 − dz² is −0.65, with z along the axis of Vzz. These counts move charge from anions to cations, so they compare only between sites with like neighbours, and to about 0.03 electron. A positive imbalance makes Vzz more positive, but uneven p orbitals, which aren't counted, often outweigh it.", "The gradient at Au is less sure than the known error says. Those of linear gold(I) were 11 to 38% too small, and those of square-planar gold(III) up to 1.9 mm/s off, most of all where the measured one is near zero.", "The remaining notes are on the crystal's structure and ground state.", "The electrons with a U may settle in several states, and this is the lowest that a search found in this cell."]}, "run_times": {"this_property": ["r²SCAN+U single point with electric field gradients (22 atoms, 144 k-points, spin-polarised): 4.7 min on 4 vCPUs (Intel Xeon).", "r²SCAN+U single point (22 atoms, 144 k-points, spin-polarised): 50 s on 16 vCPUs (AMD EPYC).", "Together these used 32 vCPU-minutes."]}}